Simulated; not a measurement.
{"fragment": "O", "formula": "O", "face": "ScSi(010)", "about": "Part of a network of reactions for the thermal atomic layer deposition of ScSi on itself. The slab was cut from the crystal at rev-vdW-DF2's lattice (a = 3.975, b = 9.870, c = 3.658 Å), and is 7.6 Å thick, with its lowest 50% of atoms held and Sc and Si outermost. In rev-vdW-DF2 it had the lowest surface energy of 26 endings of 9 low-index faces that aren't polar, each in its smallest cell, at chemical potentials midway between those of the film's equilibria with its two neighbouring solids. In rev-vdW-DF2's tests of this slab with Cl, CO and an adatom, a finer k-mesh than the energies' moved an energy of adsorption by up to 0.01 eV (0.6%), a wider cell (where the site was the same) by 0.007 eV (0.3%), and more held layers by 0.02 eV (1.1%), where the percentages are of those energies' mean size. Its low work function can bring the program's warning of density in the vacuum, but 7.5 Å more vacuum moved the energies of HN(CH₃)₂, CH₃ and Br by at most 0.001 eV (0.1% of their binding).", "method": "Plane-wave PAW DFT. rev-vdW-DF2 made the structures and vibrations, from starts that learned potentials proposed, and r²SCAN+rVV10, optB88-vdW and RPBE are single points on those structures. optB88-vdW is close kin to rev-vdW-DF2, so their agreement shows little, and RPBE has no dispersion, so it binds large fragments too weakly. A star marks what is adsorbed. Each fragment is alone in its cell on a clean face, where a film that grows is crowded and rough. Energies are electronic, with no zero-point energy unless they say so. The slab is Sc32Si32, with its lowest 32 atoms held, in a cell of 1.16 nm² by 22.5 Å, with a dipole correction. Its k-mesh is 2×2 shifted for structures and 3×3 for energies, which are extrapolated from a Gaussian smearing of 0.2 eV. Each energy had a search for lower electronic states. rev-vdW-DF2's also tested for a magnet, and the other methods have spin only where it found one. Free molecules and solids were relaxed in rev-vdW-DF2 too, in cells and meshes of their own, and each method has one cutoff for them and the slab. Atoms count as bonded within 1.22 times the sum of their covalent radii plus 0.1 Å, and hollows of different stacking aren't told apart. Wavenumbers are with the slab held still, so by the reduced mass the stretch of a bond to one of its atoms is too low, by up to about half where that atom is much the lighter.", "search": "The learned potential PET-MAD relaxed 32 starts, which were made by docking it at random sites. Another learned potential relaxed 48 more starts. DFT relaxed 3 of the proposed structures.", "known_errors": ["Against 9 binding energies of H, O and small molecules on Ru, Rh and Ir, derived from measurements, the mean absolute error was 0.33 eV (29% of the mean size) in rev-vdW-DF2, 0.49 (43%) in r²SCAN+rVV10, 0.33 (29%) in optB88-vdW and 0.29 (25%) in RPBE. In rev-vdW-DF2, all of them were too strong. RPBE's error is mostly that of NH₃ and two alkanes, which it binds too weakly or not at all. In rev-vdW-DF2, 7 differences between them of over 0.2 eV (0.61 on average) were 25% off, and 100% had the right sign. So rev-vdW-DF2 missed our pass mark (0.2 eV and 25%, with differences under 50% off and 85% right in sign). Trends between faces are barely tested. No measured case had a halogen, a precursor or a large ligand, or was on Mo or a compound.", "A random 75 early fragments were searched again, about three times as hard and from another seed. In rev-vdW-DF2 that found a state over 0.1 eV lower (3% of a mean formation energy) in 6 of them, by at most 0.8 eV. The larger ones among them had had about 50 to 65 starts on PET-MAD, where later ones have 112."], "formation_energy_eV": {"reaction": "H2O(g) → O* + H2(g)", "rev-vdW-DF2": -1.57, "r²SCAN+rVV10": -1.55, "optB88-vdW": -1.75, "RPBE": -1.31, "range": "0.44 eV, 28% of their mean size (0.20 eV without RPBE)", "signs": "agree"}, "in_rev-vdW-DF2": {"bonded": "O to 2 Sc", "bonds_to_the_slab_Å": {"O1–Sc(s)": [1.94, 1.94]}, "bader_charge_e": -1.22, "work_function_eV": {"clean": 2.93, "with_it": 3.34}, "d_band_centre_of_the_bonded_atoms_when_clean_eV": 1.38, "largest_move_of_a_slab_atom_Å": 0.47, "wavenumbers_cm-1": "184 420 492", "poses_and_their_eV_above_it_on_the_structures_mesh": [["O to 2 Sc", 0.0], ["O to 2 Sc and 1 Si", 0.11], ["O to 2 Sc and 1 Si", 0.14]], "structure_Å": "O1 0.00 0.00 1.55; Sc(s) 1.03 1.11 0.35; Sc(s) -1.03 -1.11 0.34"}, "run_times": ["a search for a fragment's poses with the learned potential PET-MAD (65 atoms): 71 s on 16 vCPUs (Intel Xeon).", "relaxations with a learned potential, and not DFT (65 atoms): 4 s on one shared H100.", "rev-vdW-DF2 relaxation of a slab, 4 runs (64 to 65 atoms): 61 to 136 s each on 16 vCPUs (Intel Xeon).", "rev-vdW-DF2 single point on a slab, with a search for lower electronic states, 3 runs (64 to 65 atoms): 38 to 481 s each on 16 vCPUs (AMD EPYC, Intel Xeon).", "r²SCAN+rVV10 single point on a slab, with a search for lower electronic states, 2 runs (64 to 65 atoms): 139 to 267 s each on 16 vCPUs (Intel Xeon).", "optB88-vdW single point on a slab, with a search for lower electronic states, 2 runs (64 to 65 atoms): 40 to 47 s each on 16 vCPUs (AMD EPYC).", "RPBE single point on a slab, with a search for lower electronic states, 2 runs (64 to 65 atoms): 37 to 60 s each on 16 vCPUs (AMD EPYC, Intel Xeon).", "rev-vdW-DF2 force constants of an adsorbate by finite differences in the DFT code (65 atoms): 115 s on 16 vCPUs (Intel Xeon)."]}